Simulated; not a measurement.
{"formula": "C4H10Cu2I2N2", "space_group": "C2/c", "property": "orbital make-up of the electronic states", "method": {"name": "r²SCAN+rVV10, with Löwdin's projections of the states", "program": "our DFT code", "known_error": "In our tests on 61 crystals, our DFT code and VASP agreed within 0.05 eV on a centre and 1 point on a share nine times in ten, but another choice of orbitals often changes a share by 10 to 60% of itself, and typically moves a centre by 0.1 eV, or by 0.3 for an early metal's d and 0.7 for a metal's p."}, "notes": ["Our DFT code projects the states on free atoms' orbitals, made orthogonal by Löwdin's method, and our own script averages over energy, so counts and shares are approximate.", "A shell's centre is the mean energy of the middle 80% of its filled states, over all its element's atoms, and its marks are the means around their 10% and 90% points. Its count includes its share of the bonds, so a formally empty shell has one too.", "Energies are from the valence-band top, and states are counted down to −12 eV. A shell may have gaps between its marks, so its centre is a mean and needn't be a level. Weight in a distant band can pull a mark far out, and the centre too.", "The shares of the highest filled and the lowest empty state are means over any states that are degenerate with them. Those within 0.3 eV can differ, since a flatter band nearby can outweigh that state.", "These states are calculated without spin–orbit coupling, which would split I 5p.", "The remaining notes are on the crystal's structure and ground state.", "r²SCAN binds monovalent Cu in halides too weakly against divalent Cu and the metal, by 0.3 to 0.5 eV for each Cu atom in our tests against measurement. So it makes the real CuCl, CuBr and CuI unstable, and halides with less Cu too stable.", "r²SCAN+rVV10 puts Cu's and Ag's filled d levels too high, so such a compound's gap is typically 0.6 to 1.1 eV too narrow, and can close."], "caution": "Some of these results are doubtful; see the notes after them.", "values": {"filled_shells": {"N 2p": {"electrons_per_atom": 3.6, "centre_eV": -6.31, "lower_mark_eV": -10.1, "upper_mark_eV": -2.2}, "H 1s": {"electrons_per_atom": 0.6, "centre_eV": -6.56, "lower_mark_eV": -10.5, "upper_mark_eV": -4.5}, "Cu 3d": {"electrons_per_atom": 9.8, "centre_eV": -1.41, "lower_mark_eV": -3.3, "upper_mark_eV": -0.4}, "C 2p": {"electrons_per_atom": 2.8, "centre_eV": -6.74, "lower_mark_eV": -9.3, "upper_mark_eV": -4.2}, "I 5p": {"electrons_per_atom": 5.5, "centre_eV": -3.15, "lower_mark_eV": -4.8, "upper_mark_eV": -0.7}}, "shares_within_0.3_eV_of_the_valence_band_top_percent": {"Cu 3d": 67, "I 5p": 17, "N 2p": 9, "C 2p": 2, "H 1s": 1, "the rest": 4}, "shares_within_0.3_eV_of_the_conduction_band_bottom_percent": {"I 5p": 20, "H 1s": 8, "C 2p": 3, "Cu 3d": 2, "N 2p": 1, "the rest": 66}, "shares_of_the_highest_filled_state_percent": {"Cu 3d": 64, "N 2p": 16, "I 5p": 11, "C 2p": 4, "H 1s": 1, "the rest": 5}, "shares_of_the_lowest_empty_state_percent": {"I 5p": 18, "H 1s": 10, "C 2p": 3, "Cu 3d": 3, "N 2p": 1, "the rest": 65}}, "structure": {"cell": {"a": 8.979, "b": 15.137, "c": 6.935, "beta": 104.13}, "sites": [["N", "8f", 0.1661, 0.1661, 0.4924], ["H", "8f", -0.0224, 0.248, 0.4941], ["H", "8f", 0.1202, 0.3914, 0.5018], ["H", "8f", 0.1331, 0.2559, 0.7051], ["H", "8f", 0.1292, 0.3283, 0.291], ["H", "8f", 0.133, 0.1563, 0.3421], ["Cu", "8f", 0.078, 0.0588, 0.6179], ["C", "8f", 0.1029, 0.2507, 0.5426], ["C", "8f", 0.1646, 0.3303, 0.4535], ["I", "8f", 0.2192, 0.0786, 1.0023]], "relaxed_in": "r²SCAN+rVV10", "starting_structure": "a measured one from the Crystallography Open Database"}, "ground_state": {"method": "r²SCAN+rVV10", "program": "our DFT code", "energy_above_hull_meV_per_atom": 152, "magnetic_order": "none"}, "notes_on_the_results": {"notes": ["What a shell has below the lowest energy that is counted, as in the 2s bands of N, O and F, is left out, so its count can be short. That limit may run through a band here, so the marks and centres of N 2p and H 1s may depend on it.", "The rest of the states lies in shells that aren't named, such as most elements' outer s, or in no orbital, as between the atoms. At the conduction-band bottom it is so large that the named shells are a poor description. Most metals' empty p shells aren't projected on, so their neighbours' counts and shares take in part of that weight.", "The remaining notes are on the crystal's structure and ground state.", "Its volume ends 6% smaller than in the measured structure from which it began."]}, "run_times": {"this_property": ["Our DFT code, r²SCAN+rVV10 single point with density of states (40 atoms, 4×4×4 k-mesh, 576-point k-mesh for the density of states): 1.7 min on 16 vCPUs (AMD EPYC)."]}}